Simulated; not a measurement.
{"formula": "SrFeIrO5", "space_group": "P-1", "property": "a calculation that gave no result", "of": {"calculation": "a fit to the energies of spin orders", "settings": {"transition": "Néel"}}, "method": {"name": "a fit to the energies of spin orders, for the crystal as relaxed in r²SCAN+U (U = 2.5 eV on Fe)", "program": "The DFT code for the ground state"}, "notes": ["Those differ slightly, which adds to the error of any difference between the runs, and can by itself fail a check.", "The remaining notes are on the crystal's structure and ground state.", "The magnetic orders were compared without spin–orbit coupling, which is strong on Ir, and can change which is lowest.", "r²SCAN+U can choose the wrong magnetic order, or give one to a crystal that really has none."], "caution": "The crystal's structure or ground state is in some doubt; see the notes after the results.", "structure": {"cell": {"a": 5.641, "b": 5.887, "c": 7.276, "alpha": 106.31, "beta": 100.65, "gamma": 108.7}, "sites": [["Sr", "2i", 0.3462, 0.6794, 0.2176], ["Fe", "2i", 0.3069, 0.6813, 0.7291], ["Ir", "1a", 0, 0, 0], ["Ir", "1b", 0, 0, 0.5], ["O", "2i", 0.0635, 0.9176, 0.2401], ["O", "2i", 0.0806, 0.692, 0.8846], ["O", "2i", 0.2534, 0.3444, 0.579], ["O", "2i", 0.2852, 0.8807, 0.5755], ["O", "2i", 0.3678, 0.2235, 0.0741]], "relaxed_in": "r²SCAN+U (U = 2.5 eV on Fe)", "starting_structure": "a calculated one from the Alexandria database"}, "ground_state": {"method": "r²SCAN+U", "program": "dft", "energy_above_hull_meV_per_atom": 33, "magnetic_order": "antiferromagnetic"}, "notes_on_the_results": {"notes": ["The calculation in r²SCAN+U (U = 2.5 eV on Fe) gave no ordering temperature. The couplings were to be fitted to the energies of collinear orders. 12 runs were made, in cells of up to 64 atoms, of which 7 are left out, for moments that changed their sizes or directions. The k-meshes have 36 to 60 points. That leaves too few to fix the couplings, so there are no values. Spins that turn over or change size with their order don't follow a Heisenberg model.", "The remaining notes are on the crystal's structure and ground state.", "The crystal's relaxation began in space group C2/c with 16 atoms in the primitive cell, and didn't keep that symmetry.", "The ground state's band edges weren't searched for again with spin–orbit coupling, so its gap with that may be too wide.", "The crystal has moments on Ir, which has no U, and in our tests on such compounds so narrow a gap in r²SCAN+U was typically a seventh of HSE06's."]}, "run_times": {"this_calculation": ["r²SCAN+U single point, 7 runs (spin-polarised): from 25 s (32 atoms, 60 k-points) to 84 s (64 atoms, 36 k-points) on 16 vCPUs (AMD EPYC), summing to 6.3 min.", "r²SCAN+U single point, 5 runs (spin-polarised): from 74 s (32 atoms, 60 k-points) to 3.6 min (64 atoms, 36 k-points) on 16 vCPUs (AMD EPYC), summing to 9.4 min.", "Together these used 4.2 vCPU-hours."]}}